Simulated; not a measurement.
{"formula": "Li5Ca7Sn11", "space_group": "Cmcm", "property": "relaxed structure and formation energy", "method": {"name": "r²SCAN", "program": "dft", "known_error": "On alloys and other crystals with few anions or none in our tests, it missed measured formation enthalpies by 0.05 eV per atom and volumes by 1.5% on average. Its competing phases and elements may have used any of our builds. Put on one zero, their energies agreed within 0.13 meV per atom in nine of ten, but about one magnetic run in fifty ended in another state."}, "notes": ["The values with spin–orbit coupling rest on a further run, with no atom moved. All the others leave it out.", "The hull is built from a list of measured and predicted phases of these elements, in the same method. Most of those were relaxed by a learned potential and then loosely by DFT, which in a few left the potential's cell as it was.", "The states at the Fermi level are averaged over about 0.1 eV.", "A label such as Li1 counts that element's sites, in the structure's order.", "The formation energy is relative to bcc Li, fcc Ca and grey Sn.", "Our list of phases has no other structure of this formula, so none was compared.", "r²SCAN puts grey tin, the reference for Sn, about 0.1 eV per atom too far below white tin, the metal (against the real difference in Mehl et al., arXiv:2010.07168). So a metal's formation energy can be about 0.1 eV too high for each Sn atom, as our fit to measured intermetallics also finds, with a wide scatter. That changes its energy above the hull only where elemental Sn is a competing phase."], "values": {"formation_energy_eV_per_atom": -0.568, "energy_above_hull_meV_per_atom": 37, "cohesive_energy_eV_per_atom": 3.1, "band_gap_eV": 0.0, "states_at_fermi_level_per_eV_per_atom": 0.29, "unenhanced_sommerfeld_coefficient_mJ_per_K2_per_mol_of_atoms": 0.69, "density_g_per_cm3": 4.27, "volume_Å3_per_atom": 27.38, "magnetic_order": "none", "formation_energy_with_spin_orbit_eV_per_atom": -0.571, "band_gap_with_spin_orbit_eV": 0.0, "states_at_fermi_level_with_spin_orbit_per_eV_per_atom": 0.29, "dimensions_of_bonding": 3, "is_polar": false, "nearest_neighbours_Å": {"Li–Sn": 2.79, "Sn–Sn": 2.83, "Ca–Sn": 3.22, "Li–Ca": 3.3}, "neighbours": {"Li1": "5 Sn (1 at 2.88 and 4 at 2.98 Å) and 5 Ca (1 at 3.30 and 4 at 3.70 Å)", "Li2": "4 Sn (2 at 2.79, 1 at 2.82 and 1 at 2.89 Å), 3 Li (1 at 3.11 and 2 at 3.39 Å) and 5 Ca (1 at 3.36, 2 at 3.44 and 2 at 3.68 Å)", "Li3": "5 Sn (1 at 2.90, 2 at 2.92 and 2 at 3.24 Å), 1 Li at 3.11 Å and 2 Ca at 3.37 and 3.42 Å [1 more Sn at 3.79 Å]", "Ca1": "1 Li at 3.30 Å, 10 Sn (2 at 3.32, 4 at 3.37 and 4 at 3.40 Å) and 2 Ca at 3.95 Å", "Ca2": "7 Sn (5 at 3.22 to 3.29 and 2 at 3.90 Å), 2 Li at 3.68 Å and 1 Ca at 3.73 Å", "Ca3": "8 Sn at 3.31 to 3.42 Å, 4 Li (1 at 3.36, 1 at 3.37 and 2 at 3.44 Å) and 1 Ca at 3.88 Å [1 more Sn at 4.10 Å]", "Ca4": "7 Sn at 3.28 to 3.51 Å, 3 Li (1 at 3.42 and 2 at 3.70 Å) and 2 Ca at 3.73 and 3.95 Å", "Sn1 and Sn2": "1 Li at 2.82 to 2.88 Å, 2 Sn at 2.87 to 2.94 Å and 6 Ca at 3.25 to 3.36 Å", "Sn3": "2 Sn at 2.90 and 2.94 Å (104° apart), 2 Li at 3.24 Å and 6 Ca (2 at 3.38, 2 at 3.42 and 2 at 3.90 Å) [1 more Sn at 3.77 Å]", "Sn4": "2 Sn at 2.90 and 2.91 Å (107° apart) and 6 Ca (2 at 3.29, 2 at 3.37 and 2 at 3.51 Å)", "Sn5": "5 Li (2 at 2.79, 1 at 2.89 and 2 at 2.92 Å), 1 Sn at 2.90 Å and 3 Ca (1 at 3.22 and 2 at 3.31 Å)", "Sn6": "2 Sn at 2.83 and 2.90 Å, 3 Li (1 at 2.90 and 2 at 2.98 Å) and 3 Ca (1 at 3.29 and 2 at 3.40 Å)"}, "lowest_mixture_of_other_formulas": [{"formula": "LiCa2Sn3", "space_group": "Pnnm", "share_of_atoms": 0.88, "formation_energy_eV_per_atom": -0.62, "structure_is_by_analogy": true}, {"formula": "Li13Sn5", "space_group": "P-3m1", "share_of_atoms": 0.098, "formation_energy_eV_per_atom": -0.439, "structure_is_from": "the Materials Project"}, {"formula": "CaSn", "space_group": "Cmcm", "share_of_atoms": 0.022, "formation_energy_eV_per_atom": -0.75, "structure_is_from": "the Materials Project"}], "energy_above_that_mixture_meV_per_atom": 37}, "measured": ["Measured at 293 K: a = 4.666 Å, b = 17.059 Å and c = 31.619 Å (Todorov and Sevov, Inorganic Chemistry, 2005; COD 4309296). The relaxed volume is 0.1% larger. In the measured cell, the relaxed fractional coordinates put every atom within 0.20 Å of its measured place. One Li atom's 3 nearest Li in the measured crystal lie at a mean of 3.15 Å, and in the relaxed one the same atoms lie at a mean of 3.30 Å. One Ca atom's 2 nearest Ca in the measured crystal lie at a mean of 3.91 Å, and in the relaxed one the same atoms lie at a mean of 4.06 Å. Either the calculation or the measurement may be at fault, since published coordinates are often much less sure than the cell.", "Measured: volume 27.36 Å³/atom (293 K, diffraction)."], "structure": {"cell": {"a": 4.621, "b": 17.148, "c": 31.79}, "sites": [["Li", "4c", 0, 0.1676, 0.25], ["Li", "8f", 0, 0.2035, 0.5299], ["Li", "8f", 0, 0.2903, 0.6159], ["Ca", "4c", 0, 0.3603, 0.25], ["Ca", "8f", 0, 0.3954, 0.1024], ["Ca", "8f", 0, 0.3993, 0.5278], ["Ca", "8f", 0, 0.4463, 0.6827], ["Sn", "4c", 0, 0.9996, 0.25], ["Sn", "8f", 0, 0.0401, 0.5397], ["Sn", "8f", 0, 0.0787, 0.1064], ["Sn", "8f", 0, 0.0995, 0.6759], ["Sn", "8f", 0, 0.2248, 0.0604], ["Sn", "8f", 0, 0.2594, 0.7056]], "relaxed_in": "r²SCAN", "before_relaxation": {"source": "a measured one from the Crystallography Open Database", "space_group": "Cmcm", "cell": {"a": 4.666, "b": 17.059, "c": 31.619}, "sites": [["Li", "4c", 0, 0.1589, 0.25], ["Li", "8f", 0, 0.2092, 0.5271], ["Li", "8f", 0, 0.2876, 0.6126], ["Ca", "4c", 0, 0.3505, 0.25], ["Ca", "8f", 0, 0.3975, 0.0995], ["Ca", "8f", 0, 0.4042, 0.5304], ["Ca", "8f", 0, 0.455, 0.6831], ["Sn", "4c", 0, 0.9888, 0.25], ["Sn", "8f", 0, 0.0452, 0.5381], ["Sn", "8f", 0, 0.0677, 0.1078], ["Sn", "8f", 0, 0.1093, 0.674], ["Sn", "8f", 0, 0.2209, 0.0647], ["Sn", "8f", 0, 0.2694, 0.7053]]}}, "notes_on_the_results": {"notes": ["DFT reaches this structure both by itself and after a learned potential has taken the relaxation's first steps. No distortion of lower symmetry was looked for, except any that an order of spins or orbitals brings, so the crystal may be unstable against one.", "The relaxed crystal is itself among the listed phases, one from the Materials Project, and the Materials Project or the COD lists a sample in its space group.", "No moments survive from a start with parallel spins."]}, "run_times": {"relaxation_and_ground_state": ["The learned potential PET-MAD, first guess at the structure, which DFT may not use (46 atoms): 24 s on 4 vCPUs (AMD EPYC).", "r²SCAN single point, 5 runs (46 atoms): from 16 s (40 k-points, light settings) to 36 s (90 k-points) on 16 vCPUs (AMD EPYC), summing to 2.3 min.", "r²SCAN relaxation, 2 runs (46 atoms, 5 steps): 26 s (20 k-points) and 39 s (40 k-points) on 16 vCPUs (AMD EPYC).", "r²SCAN single point with band energies (46 atoms, 40 k-points, bands at 62 k-points): 74 s on 16 vCPUs (AMD EPYC).", "r²SCAN single point with density of states (46 atoms, 20 k-points, 160-point k-mesh for the density of states): 47 s on 16 vCPUs (AMD EPYC).", "r²SCAN+SOC single point with density of states (46 atoms, 20 k-points, 160-point k-mesh for the density of states): 3.7 min on 16 vCPUs (AMD EPYC).", "Together these used 2.5 vCPU-hours."]}}